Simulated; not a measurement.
{"formula": "Ca2EuRuO6", "space_group": "Pc", "property": "Mössbauer parameters", "of": {"nucleus": "99Ru"}, "method": {"name": "r²SCAN", "program": "dft", "known_error": "In our tests its isomer shifts missed 11 measured ones by 0.06 mm/s on average, of a range of 1.9."}, "notes": ["The parameters are for atoms at rest. Velocities are for the γ ray of 89.4 keV. The coupling is eQVzz, for the excited level's tabulated quadrupole moment Q of +231 mb (Stone, IAEA, INDC(NDS)-0833, 2021).", "The hyperfine field rests on the calculated magnetic order, leaves out its orbital and dipolar parts, which can be as large, and isn't given as a value. In our tests on two oxides, with parallel spins, it was 0.9 and 2.9 times the measured one.", "The isomer shift is against Ru metal, from the density at the nucleus by a straight line that is fitted to the measured shifts of 11 sites. Four of those are complex ions, which we calculated in salts of our own choice. We haven't compared this nucleus's calculated couplings with measured ones.", "Spin–orbit coupling is left out, which can move the gradients at and beside Eu. In our tests it moved some heavy elements' by next to nothing, and Bi's in Bi₂Se₃ by over half.", "The gradients are those of the magnetic state, whose order, uneven filling of the orbitals or slight distortion can give a site a gradient or an asymmetry that the structure's symmetry forbids.", "The gradient at Ru depends on how its open d shell is filled, which spin–orbit coupling, left out here, can change. In our tests on four salts of Fe with nearly degenerate d orbitals, the splittings were mostly 1.6 to 3 times too large.", "The remaining notes are on the crystal's structure and ground state.", "r²SCAN puts Eu's filled 4f levels too high, which narrows the gap of a compound of divalent Eu or closes it, and its volume can be 5% too small. It also binds trivalent Eu too weakly, by about 0.6 eV for each Eu atom beyond its usual error, in our test against measurement.", "Beside the open 4f shell of trivalent Ce, Eu or Yb, the gap in r²SCAN usually opens at the 4f levels, and was 4 to 8 times too narrow in our tests on five oxides.", "r²SCAN can choose the wrong magnetic order, or give one to a crystal that really has none."], "caution": "The crystal's structure or ground state is in some doubt; see the notes after the results.", "values": {"sites": {"Ru": {"isomer_shift_mm_per_s": 0.1, "quadrupole_coupling_mm_per_s": -0.15, "Vzz_1e21_V_per_m2": -1.89, "asymmetry": 0.75, "Vzz_axis": "at 18° to its shortest bond (to O)", "contact_hyperfine_field_T": null}}}, "structure": {"cell": {"a": 5.521, "b": 5.844, "c": 9.726, "beta": 124.91}, "sites": [["Ca", "2a", 0, 0.19, 0], ["Ca", "2a", 0.2637, 0.2452, 0.7455], ["Eu", "2a", 0.5224, 0.3136, 0.4853], ["Ru", "2a", 0.766, 0.248, 0.2461], ["O", "2a", 0.0037, 0.4278, 0.1977], ["O", "2a", 0.1142, 0.193, 0.4748], ["O", "2a", 0.4217, 0.3063, 0.0198], ["O", "2a", 0.5316, 0.0732, 0.3012], ["O", "2a", 0.6634, 0.4765, 0.8195], ["O", "2a", 0.8589, 0.0322, 0.6746]], "relaxed_in": "r²SCAN", "starting_structure": "a guess, made by putting other elements into another crystal's structure, and relaxing or resizing it with learned potentials"}, "ground_state": {"method": "r²SCAN", "program": "dft", "energy_above_hull_meV_per_atom": 2, "magnetic_order": "antiferromagnetic"}, "notes_on_the_results": {"notes": ["At Ru the calculation gives a contact hyperfine field of size 48.3 T.", "By Löwdin's projections, Ru's d orbitals hold 5.93 electrons, and dxy + dx²−y² − (dxz + dyz)/2 − dz² is −0.01, with z along the axis of Vzz. These counts move charge from anions to cations, so they compare only between sites with like neighbours, and to about 0.03 electron. A positive imbalance makes Vzz more positive, but uneven p orbitals, which aren't counted, often outweigh it.", "The remaining notes are on the crystal's structure and ground state.", "Its Eu has a moment of about 6 μB, which marks it as trivalent, or nearly so. The real trivalent ion has no moment in its ground state, since its orbital moment, which is left out here, cancels its spin. r²SCAN also puts its one empty majority-spin 4f level at or just above the Fermi level, which closes any real gap or makes it far too narrow.", "The ground state leaves out spin–orbit coupling, which is strong on Ru, and can change or remove the moments, and with them the order and any gap."]}, "run_times": {"this_property": ["r²SCAN single point with electric field gradients (40 atoms, 80 k-points, spin-polarised): 4.0 min on 16 vCPUs (Intel Xeon).", "r²SCAN single point (40 atoms, 80 k-points, spin-polarised): 7.4 min on 16 vCPUs (Intel Xeon).", "Together these used 3.0 vCPU-hours."]}}